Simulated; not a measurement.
{"formula": "LuNi2Be3", "space_group": "P6/mmm", "property": "electric field gradients and quadrupole couplings", "method": {"name": "r²SCAN", "program": "our DFT code", "known_error": "In our tests on 74 crystals, 83 quadrupole couplings of various elements lay typically 10% from the measured ones, and within 25% four times in five, though small ones can be far off."}, "notes": ["The gradients are for atoms at rest. Vzz is the tensor's principal value of largest size. A coupling is the size of eQVzz/h, for the isotope's tabulated quadrupole moment Q (Stone, IAEA, INDC(NDS)-0833, 2021).", "Spin–orbit coupling is left out, which can move the gradients at and beside Lu. In our tests it moved some heavy elements' by next to nothing, and Bi's in Bi₂Se₃ by over half.", "The gradient at Ni is less sure than the known error says. In our repeats of gradients over 0.3 × 10²¹ V/m² that passed our other checks, our DFT code's and VASP's sizes differed by over a quarter at 17 of 48 sites of Ni and 12 of 44 of Ir, against 4% of all others."], "caution": "Some of these results are doubtful; see the notes after them.", "values": {"sites": {"Lu": {"Vzz_1e21_V_per_m2": 35.0, "asymmetry": 0.0, "isotope": "175Lu", "quadrupole_coupling_size_MHz": 2957, "highest_NQR_line_MHz": 634}, "Ni": {"Vzz_1e21_V_per_m2": 4.55, "asymmetry": 0.0, "isotope": "61Ni", "quadrupole_coupling_size_MHz": 17.8, "highest_NQR_line_MHz": 8.91}, "Be": {"Vzz_1e21_V_per_m2": 0.45, "asymmetry": 0.68, "Vzz_axis": "at right angles to c", "isotope": "9Be", "quadrupole_coupling_size_MHz": 0.572, "highest_NQR_line_MHz": 0.307}}}, "structure": {"cell": {"a": 4.753, "c": 3.589}, "sites": [["Lu", "1a", 0, 0, 0], ["Ni", "2c", "1/3", "2/3", 0], ["Be", "3g", 0.5, 0, 0.5]], "relaxed_in": "r²SCAN", "starting_structure": "a guess, made by putting other elements into another crystal's structure, and relaxing or resizing it with learned potentials"}, "ground_state": {"method": "r²SCAN", "program": "our DFT code", "energy_above_hull_meV_per_atom": 6, "magnetic_order": "none"}, "notes_on_the_results": {"notes": ["At Lu and Ni, a coarser mesh of k-points may change the gradient by up to a quarter, or by 0.04 × 10²¹ V/m² where it is small."]}, "run_times": {"this_property": ["Our DFT code, r²SCAN single point with electric field gradients, 2 runs (6 atoms): 12 s (3,528 k-points) and 17 s (6,647 k-points) on 4 vCPUs (AMD EPYC)."]}}